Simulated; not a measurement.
{"formula": "TbNiIn", "space_group": "P-62m", "property": "Raman spectrum", "method": {"name": "harmonic modes at Γ, from force constants by perturbation theory in r²SCAN", "program": "Our DFT code, with our own scripts for the modes and their symmetries", "known_error": "In our tests on 8 metals, half of 23 measured Raman lines were met within 2.1%, but three were 13 to 15% off."}, "notes": ["The lines' areas aren't calculated.", "The k-points can move a metal's low modes far: in our tests a denser mesh raised one by half in one metal, and made a large imaginary one real in another.", "Our tests of these vibrations against measurement had no crystal with a partly filled 4f shell in the core.", "The remaining notes are on the crystal's structure and ground state.", "Tb is calculated as trivalent, with its 4f electrons held in the core, so their moment and levels are left out. Its PAW file is pslibrary's, regenerated with an added f projector that was set by agreement with VASP."], "caution": "Some of these results are doubtful; see the notes after them.", "structure": {"cell": {"a": 7.425, "c": 3.77}, "sites": [["Tb", "3f", 0.4119, 0, 0], ["Ni", "1a", 0, 0, 0], ["Ni", "2d", "1/3", "2/3", 0.5], ["In", "3g", 0.7472, 0, 0.5]], "relaxed_in": "r²SCAN", "starting_structure": "a calculated one from the Materials Project"}, "values": {"lines_allowed_by_symmetry": 10, "strongest_line_cm-1": null, "strongest_line_percent_of_area": null, "strongest_line_efficiency_1e-9_per_cm_per_sr": null, "total_efficiency_1e-9_per_cm_per_sr": null, "lines": [{"frequency_cm-1": 82, "symmetry": "E′", "kinetic_energy_and_motion": "Tb 80%"}, {"frequency_cm-1": 83, "symmetry": "A1′", "kinetic_energy_and_motion": "Tb 76%, In 24%"}, {"frequency_cm-1": 87, "symmetry": "E″", "kinetic_energy_and_motion": "Tb 94%"}, {"frequency_cm-1": 102, "symmetry": "E′", "kinetic_energy_and_motion": "In 54%, Ni 32%"}, {"frequency_cm-1": 119, "symmetry": "E″", "kinetic_energy_and_motion": "In 94%"}, {"frequency_cm-1": 131, "symmetry": "E′", "kinetic_energy_and_motion": "Ni 74%, Tb 22%"}, {"frequency_cm-1": 138, "symmetry": "E′", "kinetic_energy_and_motion": "Ni 87%"}, {"frequency_cm-1": 146, "symmetry": "E′", "kinetic_energy_and_motion": "In 44%, Ni 30%, Tb 25%"}, {"frequency_cm-1": 163, "symmetry": "A1′", "kinetic_energy_and_motion": "In 76%, Tb 24%"}, {"frequency_cm-1": 167, "symmetry": "E′", "kinetic_energy_and_motion": "Ni 52%, In 44%"}], "optical_modes_by_where_symmetry_allows_them": {"Raman": "2A1′ + 2E″", "infrared": "3A2″", "Raman and infrared": "6E′", "neither Raman nor infrared": "A1″ + 2A2′"}}, "ground_state": {"method": "r²SCAN", "program": "our DFT code", "energy_above_hull_meV_per_atom": 5, "magnetic_order_without_4f_moments": "none"}, "notes_on_the_results": {"notes": ["In r²SCAN the crystal has no gap, so any laser would be in resonance.", "A separate calculation of its harmonic spectrum, by frozen waves, found no imaginary mode at its own wavevectors.", "The remaining notes are on the crystal's structure and ground state.", "Learned potentials relaxed some other structures of this formula and put them higher, and DFT didn't calculate them, so one may still be lower."]}, "run_times": {"this_property": ["Our DFT code, r²SCAN DFPT Γ-point phonons with their ground state (9 atoms, 637 k-points): 26 min on 16 vCPUs (Intel Xeon)."]}}